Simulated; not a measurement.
{"formula": "SrCaSi", "space_group": "Pnma", "property": "point defect", "of": {"defect": "interstitial Ca"}, "method": {"name": "DD-RSH-CAM supercell at one k-point, with the atoms held where r²SCAN left them after a search in PBEsol, and corrected for its size", "program": "VASP 6.6.1, with our DFT code for the band gap and the permittivities, and pydefect 0.10.1 for the correction", "known_error": "This sort of defect wasn't checked systematically, but donors' levels deeper than 0.1 eV were 0.4 eV from measured ones on average, and anion vacancies' 0.2 eV."}, "notes": ["Charges from +2 to −2 were calculated, in a supercell of 48 atoms whose images lie 12.2 Å apart. There, at one mean-value k-point, away from Γ, VASP relaxed twelve defect structures with PBEsol, and then, with r²SCAN, the best at each charge that the defect held. A relaxation stops, often at its first step in the second functional, once it is predicted to gain under 4 meV more in the first or 8 meV in the second, and that gain is counted. One that runs out of steps may have up to 50 meV left. The size correction (after Kumagai and Oba) uses a static permittivity of 23 to 26 by axis.", "Only its likeliest places were calculated, so a lower one may have been missed. Only the nearest neighbours are listed, so longer bonds may be left out.", "A shallow level's depth isn't the hybrid's own, since the model takes its mass and permittivity from the study in r²SCAN."], "structure": {"cell": {"a": 8.098, "b": 4.933, "c": 9.097}, "sites": [["Sr", "4c", 0.0222, 0.25, 0.1794], ["Ca", "4c", 0.1475, 0.25, 0.5744], ["Si", "4c", 0.2681, 0.25, 0.895]], "relaxed_in": "r²SCAN", "starting_structure": "a measured one from the Crystallography Open Database"}, "values": {"host_band_gap_eV": 0.81, "stable_charges": [2, 1, 0], "transition_levels": [{"charges": "+2/+1", "above_valence_band_eV": 0.78, "below_conduction_band_eV": 0.03, "kind": "shallow donor"}, {"charges": "+1/0", "above_valence_band_eV": 0.81, "below_conduction_band_eV": 0.0, "kind": "shallow donor"}]}, "ground_state": {"method": "r²SCAN", "program": "our DFT code", "energy_above_hull_meV_per_atom": 0, "magnetic_order": "none"}, "notes_on_the_results": {"notes": ["VASP then ran DD-RSH-CAM on three of the defect's structures and on the perfect cell, with the atoms held. Those are the states that were stable in r²SCAN or might become so, and the hybrid hasn't tested any other charge. The valence-band top is the perfect cell's highest level, moved by r²SCAN's step from its k-point to the true top, and the gap of 0.8 eV is DD-RSH-CAM's by our DFT code. DD-RSH-CAM's share of exact exchange falls from 100% at short range to 8% at long range, which is the inverse of the crystal's electronic permittivity, and is half way between at 0.4 Å.", "As the Fermi level rises through the gap, the defect's charge goes from +2 to +1, then 0. (+2/+1) is shallow: no deeper state of its electron was found, and a hydrogen-like model with a calculated band mass of 0.28 free-electron masses binds it by roughly 0.026 eV. (+1/0) is shallow: no deeper state of its electron was found, and a hydrogen-like model with a calculated band mass of 0.28 free-electron masses binds it by under 0.01 eV. No negative state was found to be stable in the gap.", "Counting from the valence-band top, the study from r²SCAN's energies, in HSE06's gap of 0.9 eV, has (+2/+1) shallow, about 0.026 eV from the conduction-band bottom by a hydrogen-like model; (+1/0) shallow, under 0.01 eV from the conduction-band bottom by a hydrogen-like model.", "At a charge of +2, it has 1 Ca at 2.77 Å, 4 Si at 2.86 to 3.18 Å and 3 Sr at 3.04 to 3.15 Å.", "These further numbers aren't settled. Another state at a charge of +1 isn't counted, since some of the charge is in a band. If it is counted, then by DD-RSH-CAM's own states, at +2 and +1, (+2/+1) lies 0.15 eV inside the conduction band. The energy of so spread an electron depends on the cell. At its one k-point, the perfect crystal's lowest empty level lies 0.59 eV above the conduction-band bottom, and the electron gains up to 0.14 eV by exchange with itself.", "The remaining notes are on the crystal's structure and ground state.", "At its size, the gap in r²SCAN is typically 20 to 40% too narrow, by our tests, and can be under half the real one."]}, "run_times": {"this_property": ["Our DFT code, r²SCAN DFPT permittivity and Born charges with their ground state (12 atoms, 108 k-points, 500-point k-mesh for the density and further k-points of its own for the field's response): 1.8 min on 16 vCPUs (AMD EPYC).", "Our DFT code, RPA@r²SCAN dielectric matrix at one q-point with its ground state (12 atoms, 2 k-points, 1,516 empty bands, 150 eV screening cutoff): 58 s on 16 vCPUs (AMD EPYC).", "Our DFT code, DD-RSH-CAM single point (12 atoms, 54 k-points): 2.1 min on 16 vCPUs (AMD EPYC).", "Our DFT code, DD-RSH-CAM's screened stand-in single point with band energies (12 atoms, 54 k-points, bands at 3 k-points): 2.8 min on 16 vCPUs (AMD EPYC).", "Our DFT code, r²SCAN single point (12 atoms, 45 k-points): 8 s on 4 vCPUs (AMD EPYC).", "Our DFT code, HSE06 single point with band energies (12 atoms, 54 k-points, bands at 3 k-points): 2.5 min on 16 vCPUs (AMD EPYC).", "Our DFT code, r²SCAN single point with band energies (12 atoms, 54 k-points, bands at 4 k-points): 9 s on 4 vCPUs (AMD EPYC).", "Our DFT code, r²SCAN DFPT Γ-point phonons, permittivity and Born charges with their ground state (12 atoms, 108 k-points, 500-point k-mesh for the density and further k-points of its own for the field's response): 2.3 min on 16 vCPUs (AMD EPYC).", "pydefect, finite-size charge corrections, 16 runs: 2 to 3 s each on 4 vCPUs (AMD EPYC), summing to 37 s.", "Its runs, timed or not, include those on the perfect crystal, and the semilocal search for the defect's structures."]}}